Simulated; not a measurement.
{"formula": "HgCN2", "space_group": "P2_1/c", "property": "orbital make-up of the electronic states", "method": {"name": "r²SCAN+rVV10, with Löwdin's projections of the states", "program": "our DFT code", "known_error": "In our tests on 61 crystals, our DFT code and VASP agreed within 0.05 eV on a centre and 1 point on a share nine times in ten, but another choice of orbitals often changes a share by 10 to 60% of itself, and typically moves a centre by 0.1 eV, or by 0.3 for an early metal's d and 0.7 for a metal's p."}, "notes": ["Our DFT code projects the states on free atoms' orbitals, made orthogonal by Löwdin's method, and our own script averages over energy, so counts and shares are approximate.", "A shell's centre is the mean energy of the middle 80% of its filled states, over all its element's atoms, and its marks are the means around their 10% and 90% points. Its count includes its share of the bonds, so a formally empty shell has one too.", "What a shell has below the lowest energy that is counted, as in the 2s bands of N, O and F, is left out, so its count can be short.", "Energies are from the valence-band top, and states are counted down to −12 eV, or −17 for Hg 5d. A shell may have gaps between its marks, so its centre is a mean and needn't be a level. Weight in a distant band can pull a mark far out, and the centre too.", "The shares of the highest filled and the lowest empty state are means over any states that are degenerate with them. Those within 0.3 eV can differ, since a flatter band nearby can outweigh that state.", "These states are calculated without spin–orbit coupling, which would split Hg 5d.", "The remaining notes are on the crystal's structure and ground state.", "The gap in r²SCAN+rVV10 is typically 20 to 30% too narrow, by our tests."], "caution": "Some of these results are doubtful; see the notes after them.", "values": {"filled_shells": {"Hg 5d": {"electrons_per_atom": 9.8, "centre_eV": -6.1, "lower_mark_eV": -7.8, "upper_mark_eV": -4.2}, "C 2p": {"electrons_per_atom": 2.0, "centre_eV": -4.92, "lower_mark_eV": -7.3, "upper_mark_eV": -2.9}, "N 2p": {"electrons_per_atom": 4.0, "centre_eV": -4.04, "lower_mark_eV": -8.1, "upper_mark_eV": -0.7}}, "shares_within_0.3_eV_of_the_valence_band_top_percent": {"N 2p": 85, "Hg 5d": 9, "C 2p": 1, "the rest": 5}, "shares_within_0.3_eV_of_the_conduction_band_bottom_percent": {"N 2p": 14, "C 2p": 9, "Hg 5d": 6, "the rest": 71}, "shares_of_the_highest_filled_state_percent": {"N 2p": 86, "Hg 5d": 10, "the rest": 4}, "shares_of_the_lowest_empty_state_percent": {"N 2p": 10, "Hg 5d": 7, "C 2p": 5, "the rest": 78}}, "structure": {"cell": {"a": 5.488, "b": 6.997, "c": 6.724, "beta": 111.48}, "sites": [["Hg", "4e", 0.0075, 0.1138, 0.2557], ["C", "4e", 0.434, 0.6386, 0.7753], ["N", "4e", 0.1835, 0.6385, 0.7086], ["N", "4e", 0.3344, 0.1365, 0.6702]], "relaxed_in": "r²SCAN+rVV10", "starting_structure": "a calculated one from the Materials Project"}, "ground_state": {"method": "r²SCAN+rVV10", "program": "our DFT code", "energy_above_hull_meV_per_atom": 439, "magnetic_order": "none"}, "notes_on_the_results": {"notes": ["The rest of the states lies in shells that aren't named, such as most elements' outer s, or in no orbital, as between the atoms. At the conduction-band bottom it is so large that the named shells are a poor description. Most metals' empty p shells aren't projected on, so their neighbours' counts and shares take in part of that weight.", "The remaining notes are on the crystal's structure and ground state.", "Another structure of this formula, one from the Materials Project in space group Pbca, lies 29 meV per atom below the crystal."]}, "run_times": {"this_property": ["Our DFT code, r²SCAN+rVV10 single point with density of states (16 atoms, 80 k-points, 792-point k-mesh for the density of states): 19 s on 16 vCPUs (AMD EPYC)."]}}